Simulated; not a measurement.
{"formula": "NaBa4CuO4(CO3)2", "space_group": "I-42m", "property": "Seebeck coefficient against doping and temperature", "of": {"carriers": "electrons"}, "method": {"name": "Boltzmann equation at a constant relaxation time, on HSE06's bands with spin–orbit coupling, as our own script fitted them to its levels and r²SCAN's", "program": "The DFT code and BoltzTraP2 26.3.1", "known_error": "In our only tests with gaps over 1 eV in r²SCAN, on three oxides and TiCoSb, whose gaps reach 2.2 eV, it fell short of all 14 measured coefficients, typically by a third."}, "notes": ["BoltzTraP2 interpolated the bands from 89 k-points that symmetry leaves distinct, and misses further points near the edges by about 1 meV.", "Each mass is that of one parabolic band with as many electrons and the same conductivity or Seebeck coefficient.", "While one sign of carrier conducts, the coefficient depends on how the relaxation time changes with energy, and not on its length. The second set of values has scattering in proportion to the density of states, which in doped crystals missed measurements by more, nearly always falling short, and sometimes had the wrong sign.", "The highest power factor is sought among the dopings of 10¹⁷ to 10²¹ per cm³ that give the coefficient the carriers' own sign, and leave the Fermi level within 0.5 eV of the gap.", "Doping only moves the Fermi level in the static crystal's bands, which is crude at 10²¹ per cm³. Phonon drag and polarons are left out, and whether the crystal can be so doped or so heated isn't calculated.", "The remaining notes are on the crystal's structure and ground state.", "In our tests on oxides and fluorides of Cu or Ag that is beyond divalent, the gap in r²SCAN was typically 45 to 65% narrower than HSE06's, which may itself be too wide."], "caution": "Some of these results are doubtful; see the notes after them.", "structure": {"cell": {"a": 5.826, "c": 15.427}, "sites": [["Na", "2a", 0, 0, 0], ["Ba", "8h", 0, 0.5, 0.1173], ["Cu", "2b", 0, 0, 0.5], ["C", "4e", 0, 0, 0.2322], ["O", "4e", 0, 0, 0.148], ["O", "8i", 0.1367, 0.1367, 0.2722], ["O", "8i", 0.2229, 0.2229, 0.5024]], "relaxed_in": "r²SCAN", "starting_structure": "a calculated one from the Materials Project"}, "values": {"net_doping_per_cm3": [1e+18, 1e+19, 1e+20, 1e+21], "seebeck_coefficient_microvolt_per_K": {"300 K": [-580, -382, -184, -31], "600 K": [-639, -440, -242, -60], "900 K": [-672, -474, -275, -82]}, "seebeck_coefficient_with_scattering_by_density_of_states_microvolt_per_K": {"300 K": [-573, -374, -178, -21], "600 K": [-628, -430, -231, -42], "900 K": [-656, -458, -259, -59]}, "seebeck_coefficient_by_axis_microvolt_per_K": {"a": {"300 K": [-580, -382, -184, -31], "600 K": [-639, -440, -242, -60], "900 K": [-672, -474, -275, -82]}, "c": {"300 K": [-586, -390, -207, -76], "600 K": [-706, -508, -314, -132], "900 K": [-762, -563, -365, -164]}}, "conductivity_over_relaxation_time_1e18_per_ohm_m_s": {"300 K": [0.022, 0.22, 2.2, 18], "600 K": [0.02, 0.2, 2.0, 17], "900 K": [0.019, 0.19, 1.9, 16]}, "conductivity_over_relaxation_time_by_axis_1e18_per_ohm_m_s": {"a": {"300 K": [0.033, 0.33, 3.2, 27], "600 K": [0.031, 0.31, 3.0, 25], "900 K": [0.028, 0.28, 2.8, 23]}, "c": {"300 K": [1.3e-07, 1.3e-06, 1.3e-05, 0.00027], "600 K": [1.7e-07, 1.7e-06, 1.7e-05, 0.00031], "900 K": [2.2e-07, 2.2e-06, 2.3e-05, 0.00035]}}, "fermi_level_above_the_conduction_band_bottom_eV": {"300 K": [-0.12, -0.06, 0.01, 0.2], "600 K": [-0.28, -0.16, -0.03, 0.19], "900 K": [-0.46, -0.28, -0.09, 0.18]}, "conductivity_mass_in_electron_masses": {"300 K": [1.3, 1.3, 1.3, 1.6], "600 K": [1.4, 1.4, 1.4, 1.7], "900 K": [1.5, 1.5, 1.5, 1.8]}, "seebeck_mass_in_electron_masses": {"300 K": [2.0, 1.9, 1.8, 1.0], "600 K": [1.5, 1.5, 1.5, 1.0], "900 K": [1.3, 1.3, 1.3, 0.96]}, "highest_power_factor_over_relaxation_time_1e10_W_per_m_K2_s": {"300 K": 7.4, "600 K": 13, "900 K": 18}, "doping_at_that_power_factor_per_cm3": {"300 K": 1e+20, "600 K": 2e+20, "900 K": 3e+20}, "seebeck_coefficient_at_that_power_factor_microvolt_per_K": {"300 K": -171, "600 K": -174, "900 K": -180}, "gap_of_these_bands_eV": 2.8}, "ground_state": {"method": "r²SCAN", "program": "dft", "energy_above_hull_meV_per_atom": 0, "magnetic_order": "none"}, "notes_on_the_results": {"notes": ["The bands are r²SCAN's, corrected by a fit to HSE06's own levels at 47 k-points. Near the edges the fit misses a point that is left out of it by about 10 meV, on average.", "The bands have a gap of 2.80 eV, against a gap of 1.53 eV in r²SCAN with spin–orbit coupling.", "Within 0.3 eV of their bottom, the conduction bands have minima at the zone-boundary point k = (0.5, 0.5, 0) (one valley, in one spin–orbit branch) and at the zone-boundary point k = (0.5, 0.5, 0.5) (one valley, in one spin–orbit branch). Here k is in the reciprocal axes of the conventional cell. Valleys with a barrier of under 15 meV between them count as one. Where the coupling parts the spins, a valley that is named for a point may lie beside it.", "The values without an axis are for grains of all orientations side by side. It can conduct under 5% as well along c as it does at best, so the coefficient there is of little use."]}, "run_times": {"this_property": ["r²SCAN+SOC single point with band energies, 4 runs (18 atoms, 32 k-points): from 12 s (bands at 5 k-points) to 52 s (bands at 97 k-points) on 16 vCPUs (AMD EPYC), summing to 1.7 min.", "Gaussian-process model of a hybrid's correction to the bands, 4 runs: 1 to 3 s each on 4 vCPUs (Intel Xeon), summing to 7 s.", "HSE06+SOC single point with band energies, 3 runs (18 atoms, 16 k-points, light settings): from 2.7 min (bands at 12 k-points) to 3.6 min (bands at 18 k-points) on 16 vCPUs (AMD EPYC), summing to 9.1 min.", "BoltzTraP2, band interpolation and Boltzmann transport (18 atoms, 16 bands, 89 irreducible k-points): 5 s on 4 vCPUs (Intel Xeon).", "BoltzTraP2, band interpolation and search for valleys (18 atoms, 16 bands, 89 irreducible k-points): 3 s on 4 vCPUs (Intel Xeon).", "Together these used 2.9 vCPU-hours."]}}